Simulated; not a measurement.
{"formula": "Al2SiO5", "space_group": "P-1", "property": "vacancy", "of": {"defect": "Al vacancy", "site": ["Al", "2i", 0.042, 0.3246, 0.296], "charge": 0}, "method": {"name": "r²SCAN supercell, relaxed in a fixed cell", "program": "dft", "known_error": "In 25 pure metals the vacancy's energy was 0.3 eV from the measured one on average and up to 1.1 eV off, and five vacancies other than O's in compounds with a gap were 0.2 to 1.1 eV too low; no alloy or metallic compound was checked, and of magnetic compounds only two oxides, whose O vacancies were 0.3 and 0.9 eV too high."}, "notes": ["It is in a supercell of 128 atoms that repeats every 9.9 Å.", "In the compound the chemical potential of Al is at most its element's, and wherever it is lower, the vacancy costs less by as much.", "Only the neutral defect was calculated, though in a crystal with a gap a charged one may cost less.", "An element's sites are numbered in the order in which the structure lists them.", "The remaining notes are on the crystal's structure and ground state.", "The gap in r²SCAN is typically 20 to 30% too narrow, by our tests."], "caution": "Some of these results are doubtful; see the notes after them.", "values": {"formation_energy_with_its_atom_put_in_its_element_eV": 13.31, "the_same_with_no_atom_moved_eV": 14.07, "element_as": "fcc Al (space group Fm-3m)", "change_of_net_moment_muB": 3.0}, "structure": {"cell": {"a": 5.572, "b": 7.126, "c": 7.851, "alpha": 74, "beta": 89.98, "gamma": 78.88}, "sites": [["Al", "2i", 0.042, 0.3246, 0.296], ["Al", "2i", 0.1405, 0.9004, 0.3864], ["Al", "2i", 0.3357, 0.1115, 0.083], ["Al", "2i", 0.4504, 0.7028, 0.6988], ["Si", "2i", 0.2065, 0.7037, 0.065], ["Si", "2i", 0.3106, 0.2912, 0.6684], ["O", "2i", 0.0344, 0.2911, 0.0533], ["O", "2i", 0.0711, 0.2823, 0.5547], ["O", "2i", 0.1392, 0.8785, 0.6307], ["O", "2i", 0.1669, 0.8914, 0.1524], ["O", "2i", 0.2558, 0.4983, 0.2309], ["O", "2i", 0.2555, 0.501, 0.7249], ["O", "2i", 0.3192, 0.1223, 0.3151], ["O", "2i", 0.3711, 0.1094, 0.8532], ["O", "2i", 0.4352, 0.7167, 0.9354], ["O", "2i", 0.4549, 0.7249, 0.4546]], "relaxed_in": "r²SCAN", "starting_structure": "a measured one from the Crystallography Open Database"}, "ground_state": {"method": "r²SCAN", "program": "dft", "energy_above_hull_meV_per_atom": 0, "magnetic_order": "none"}, "notes_on_the_results": {"notes": ["Of the sites that DFT relaxed, the cheapest is Al1.", "Relaxing moves the nearest atoms: 6 O by 0.12 Å outwards on average.", "The crystal's gap in r²SCAN is 6.63 eV, and the vacancy leaves 1.0 empty states in it, about 0.7 eV above the valence band, and 1.0 empty states in it, about 1.0 eV above the valence band, and 1.0 empty states about 0.3 eV above the valence band. Its filled levels lie up to about 0.1 eV above the valence band.", "Many real oxides, nitrides and halides trap a hole on one or two anions beside a cation's vacancy, and a functional without exact exchange tends to spread it. So such a vacancy's empty levels may lie much deeper in the gap, and nothing here shows that it is a shallow acceptor.", "A learned potential (PET-OMat) gave DFT its first guesses. It also pushed the atoms around this vacancy to look for other minima, and the lowest that it reached in that way led DFT to a higher form. 12 further starting structures for DFT, on three of the sites, had a new bond between two of the vacancy's anions. Those gave no clearly lower form. Also relaxed: Al3 from its first guess, 0.27 eV higher (its largest move is O's 0.17 Å); Al2 from its first guess, 0.30 eV higher (its largest move is O's 0.19 Å and its highest filled level lies about 0.3 eV above the valence band); Al3 from a pushed guess, 0.68 eV higher (its largest move is O's 0.78 Å, its shortest new contact is O–O at 1.48 Å and its highest filled level lies about 0.3 eV above the valence band); Al4, 0.76 eV higher; Al3 from a starting structure with bonded anions, 0.83 eV higher; Al1 from a pushed guess, 0.88 eV higher; Al2 from a pushed guess, 0.94 eV higher; Al3 from a starting structure with bonded anions, 1.12 eV higher; Al3 from a starting structure with bonded anions, 1.28 eV higher; Al2 from a starting structure with bonded anions, 1.39 eV higher; Al1 from a starting structure with bonded anions, 1.46 eV higher; Al1 from a starting structure with bonded anions, 1.51 eV higher; and 2 more."]}, "run_times": {"this_property": ["The learned potential PET-OMat, relaxations of a supercell with a vacancy (127 atoms, 4 defect positions): 6.7 min on 16 vCPUs (AMD EPYC).", "r²SCAN relaxation in a fixed cell, 39 runs (8 k-points): from 48 s (128 atoms, 6 steps) to 4.4 min (127 atoms, spin-polarised, 12 steps) on 16 vCPUs (AMD EPYC), summing to 78 min.", "r²SCAN single point, 54 runs: from 8 s (32 atoms, 32 k-points) to 2.4 min (127 atoms, 18 k-points, spin-polarised) on 16 vCPUs (AMD EPYC), summing to 70 min.", "Together these used 41 vCPU-hours.", "Its runs, timed or not, include those on the perfect crystal, but not any shared ones behind its element's energy."]}}